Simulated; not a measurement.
{"material": "amorphous Sn₅₁Zn₂₉Zr₁₁In₉ oxide", "nominal_atomic_percent": {"In": 3.38, "O": 62.48, "Sn": 19.14, "Zn": 10.88, "Zr": 4.13}, "how_its_cells_were_made": "The learned potential PET-MAD-S 1.6 cooled 6 melts of about 100 atoms (starting temperature 3300 to 3700 K) at 73 to 700 K/ps, with its pressure corrected to DFT's, to 45% of their starting temperature, and then to 300 K in a few ps. VASP, in r²SCAN+rVV10 without spin, then relaxed each glass's atoms and volume at 0 K. Springs kept the hot anions from pairing. So fast a quench leaves more disorder than a real glass has, and the composition may really crystallise or unmix.", "cell": "Number 5 of 6. One cell's values scatter about the glass's.", "atoms_in_the_cell": {"In": 4, "O": 63, "Sn": 19, "Zn": 11, "Zr": 4}, "structure": {"method": "A learned potential's quench, last relaxed in r²SCAN+rVV10 by our DFT code.", "cubic_cell_side_angstrom": 10.821, "positions_angstrom": {"In": [[7.5, 7.0, 1.22], [2.37, 5.06, 2.06], [5.14, 6.91, 9.41], [10.75, 10.55, 9.78]], "O": [[1.93, 3.67, 0.47], [4.28, 3.66, 5.18], [0.51, 8.75, 3.41], [3.5, 9.07, 3.82], [5.99, 9.67, 2.18], [3.4, 1.91, 6.84], [4.4, 0.05, 0.49], [1.18, 2.96, 8.9], [4.59, 4.65, 2.38], [0.5, 2.48, 6.09], [1.01, 8.71, 9.38], [10.51, 0.73, 3.58], [10.38, 9.51, 5.82], [2.99, 6.98, 2.38], [9.8, 5.17, 9.8], [9.97, 7.58, 8.13], [5.46, 10.01, 5.49], [4.19, 5.15, 10.43], [9.06, 2.96, 8.65], [1.66, 7.62, 6.13], [1.7, 1.4, 1.95], [7.47, 9.2, 6.91], [8.93, 7.81, 2.52], [2.1, 0.8, 4.88], [7.34, 6.66, 7.95], [9.0, 1.1, 6.23], [9.3, 6.86, 5.16], [6.68, 5.88, 10.35], [3.68, 2.32, 9.53], [8.78, 10.37, 9.14], [0.82, 0.09, 7.64], [0.79, 6.35, 0.7], [7.09, 0.36, 0.23], [7.38, 4.97, 1.74], [7.16, 3.34, 10.27], [6.33, 7.16, 5.05], [10.31, 9.94, 0.96], [9.22, 4.84, 6.76], [6.29, 8.81, 9.41], [6.36, 1.06, 8.41], [1.8, 0.56, 10.22], [6.56, 4.11, 7.56], [9.92, 3.5, 1.61], [7.93, 9.94, 4.26], [1.56, 4.78, 6.02], [4.96, 2.47, 0.99], [1.84, 3.59, 3.46], [7.19, 2.14, 2.79], [3.65, 10.34, 8.58], [4.39, 7.35, 7.56], [3.68, 6.34, 4.91], [6.3, 1.88, 5.78], [9.77, 3.76, 4.27], [3.82, 4.47, 7.72], [0.76, 6.16, 3.65], [4.62, 1.18, 3.33], [1.82, 5.95, 8.76], [8.65, 7.98, 10.59], [6.88, 4.54, 4.35], [9.79, 1.53, 10.57], [2.29, 9.49, 1.37], [4.06, 8.12, 10.69], [5.74, 7.21, 2.37]], "Sn": [[10.59, 5.32, 5.27], [7.98, 1.54, 9.58], [5.91, 0.84, 1.87], [8.33, 3.76, 2.94], [5.11, 2.99, 6.97], [0.84, 10.46, 2.31], [5.34, 5.82, 3.84], [7.27, 0.14, 5.96], [2.33, 2.9, 5.25], [2.37, 1.16, 8.36], [9.42, 8.64, 4.33], [2.17, 7.61, 4.14], [0.21, 6.83, 9.69], [3.08, 1.71, 0.6], [0.13, 0.58, 5.62], [5.74, 4.29, 0.64], [2.74, 4.2, 9.41], [8.17, 8.42, 8.6], [5.37, 10.55, 9.55]], "Zn": [[5.64, 2.71, 4.07], [5.66, 8.34, 6.55], [10.72, 7.21, 2.07], [0.58, 8.76, 7.32], [8.46, 9.78, 0.62], [9.45, 2.92, 6.69], [6.27, 8.87, 3.93], [7.67, 5.99, 6.0], [3.85, 10.8, 4.68], [2.64, 9.34, 10.16], [0.28, 2.57, 2.91]], "Zr": [[4.12, 8.66, 1.79], [7.92, 4.82, 8.8], [10.56, 3.35, 10.43], [2.93, 6.14, 6.84]]}}, "density": {"method": "The volume that VASP's r²SCAN+rVV10 gave after the learned potential's quench.", "known_error": "It was 4% from the measured density (root mean square) in 45 oxide glasses and dense films.", "g_per_cm3": 6.3}, "thermal_conductivity": {"method": "Calculated by the harmonic theory of Allen and Feldman, in r²SCAN+rVV10 without spin, by our plane-wave PAW DFT code. That relaxed the cell's atoms again at its volume, to 0.003 eV/Å, and found its force constants by perturbation theory, at 500 eV and Γ. They were interpolated to 4×4×4 wavevectors, with the long-ranged forces of the Born charges. A mode's diffusivity sums its couplings to the others by the heat flux, and we gave that sum's delta function a Gaussian's standard deviation of 1 meV, which is four spacings of the lower half of the modes. The modes have Bose–Einstein statistics, and the structure is frozen at every temperature. Anharmonicity, the long free paths of sound waves, any electrons' heat and a film's interfaces are left out.", "known_error": "It usually reads low, and it failed its check on films. For about 55 bulk oxide glasses at room temperature, it gave a median 0.8 of the measured value, and 0.65 to 1.1 for eight in ten. About a quarter of those were measured as diffusivities, which we multiplied by our own heat capacities. For 19 oxide and nitride films the median was 0.8 too, but that range was 0.5 to 1.6, and it predicted the changes between one laboratory's films no better than assuming none. In–Zn and In–Ga–Zn oxides read 0.45 to 0.75, and no oxide of Hf or Zr could be checked. Other temperatures are nearly unchecked, and the cold values can be much lower still, as Si₃N₄'s was at 100 K.", "at_300_k_w_per_m_k": 0.871, "along_x_y_and_z_at_300_k_w_per_m_k": [0.896, 0.917, 0.799], "by_temperature_w_per_m_k": {"100 K": 0.477, "150 K": 0.635, "200 K": 0.744, "250 K": 0.819, "300 K": 0.871, "400 K": 0.935, "500 K": 0.969, "600 K": 0.99}}, "dielectric_response": {"method": "Perturbation theory in r²SCAN+rVV10 by our DFT code, on a shifted 2×2×2 mesh, with the ions' part from the harmonic modes at Γ. One soft mode can dominate that part in a cell.", "known_error": "These weren't themselves checked against measurements. In 356 oxide cells both constants were a median 2% above those of a method in VASP, whose static constant erred by about 25% against measured oxides. That one was 1.6 to 1.8 times too high for five of nine films with much La or Zr, and only 0.4 to 0.6 of the four highest measured constants, those of Nb₂O₅, SrTa₂O₆, LaLuO₃ and a bismuth borate.", "electronic_dielectric_constant": 4.32, "static_dielectric_constant": 18.2, "mean_born_charges_e": {"In": 3.41, "O": -2.16, "Sn": 4.07, "Zn": 2.21, "Zr": 5.14}}, "notes_on_the_results": {"remarks": ["2 of the 6 melts showed Bragg peaks at first, and ended amorphous only when cooled again, faster."]}, "run_times": ["r²SCAN+rVV10 relaxation, perturbation theory with a field and Allen–Feldman sums in our DFT code (101 atoms): 594 s on 16 vCPUs (AMD EPYC)."]}